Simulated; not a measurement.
{"material": "amorphous Hf₈₄Nb₁₆ oxide", "nominal_atomic_percent": {"Hf": 27.27, "Nb": 5.19, "O": 67.53}, "how_its_cells_were_made": "The learned potential PET-MAD-S 1.6 cooled 6 melts of about 101 atoms (starting temperature 4000 to 4400 K) at 88 to 96 K/ps, with its pressure corrected to DFT's, to 45% of their starting temperature, and then to 300 K in a few ps. VASP, in r²SCAN+rVV10 without spin, then relaxed each glass's atoms and volume at 0 K. Springs kept the hot anions from pairing. So fast a quench leaves more disorder than a real glass has, and the composition may really crystallise or unmix.", "cell": "Number 4 of 6. One cell's values scatter about the glass's.", "atoms_in_the_cell": {"Hf": 28, "Nb": 4, "O": 66}, "structure": {"method": "A learned potential's quench, last relaxed in r²SCAN+rVV10 by our DFT code.", "cubic_cell_side_angstrom": 10.688, "positions_angstrom": {"Hf": [[8.61, 9.06, 4.61], [9.15, 7.85, 0.58], [3.42, 3.3, 0.37], [3.21, 5.68, 2.91], [5.07, 2.27, 8.43], [1.3, 8.23, 2.63], [10.27, 7.51, 7.73], [7.77, 10.22, 9.1], [1.03, 5.6, 10.43], [9.89, 6.04, 3.05], [7.88, 3.45, 3.53], [10.66, 0.02, 7.21], [2.02, 2.47, 6.13], [5.35, 8.13, 4.02], [7.04, 2.27, 0.39], [10.13, 3.96, 6.07], [0.79, 2.98, 2.54], [5.43, 9.55, 6.75], [6.52, 0.35, 2.86], [2.82, 0.01, 8.66], [10.15, 2.09, 9.63], [7.41, 6.28, 5.71], [2.7, 5.43, 7.69], [5.0, 3.2, 5.13], [8.68, 4.91, 8.9], [8.02, 1.64, 6.57], [6.21, 5.71, 1.32], [9.76, 0.39, 1.75]], "Nb": [[2.54, 8.54, 5.77], [4.03, 8.61, 0.92], [2.74, 0.52, 3.25], [5.97, 6.86, 8.96]], "O": [[1.98, 0.47, 6.77], [0.84, 0.51, 9.1], [7.09, 5.69, 10.12], [6.52, 4.57, 4.81], [5.15, 7.14, 0.06], [3.3, 1.82, 9.5], [4.36, 4.71, 1.42], [5.35, 3.28, 10.21], [10.56, 9.27, 1.25], [7.12, 10.53, 7.11], [0.77, 8.81, 6.7], [10.11, 8.04, 3.61], [0.08, 2.05, 0.82], [4.59, 5.99, 8.18], [7.28, 6.03, 7.75], [5.88, 0.86, 1.1], [6.16, 8.68, 8.51], [9.3, 10.66, 5.68], [8.78, 0.7, 10.63], [6.26, 2.09, 3.99], [0.55, 0.98, 3.04], [6.57, 9.81, 4.67], [9.53, 9.24, 8.46], [6.92, 3.92, 1.75], [3.75, 9.56, 10.1], [1.2, 6.17, 3.42], [8.35, 9.96, 2.75], [8.87, 2.55, 4.99], [1.34, 4.27, 6.87], [6.19, 2.52, 6.71], [2.69, 7.21, 1.23], [9.63, 6.72, 9.63], [5.22, 6.46, 2.89], [3.23, 7.64, 3.82], [3.29, 1.79, 4.72], [8.43, 3.23, 9.97], [1.39, 6.67, 8.7], [3.77, 3.37, 6.98], [5.73, 7.51, 6.0], [9.84, 5.61, 7.25], [5.45, 9.03, 2.11], [1.81, 4.42, 1.41], [8.58, 3.5, 7.38], [2.51, 6.73, 6.16], [9.74, 4.04, 2.55], [2.71, 2.04, 1.97], [0.13, 6.69, 1.25], [8.14, 1.75, 2.27], [2.68, 4.6, 9.66], [6.6, 1.25, 9.25], [1.69, 9.62, 4.23], [3.67, 4.45, 4.33], [4.14, 9.47, 5.17], [7.67, 8.85, 10.58], [7.38, 7.44, 4.07], [9.01, 5.2, 4.71], [0.1, 2.12, 6.88], [8.83, 7.76, 6.21], [0.88, 3.26, 4.57], [9.06, 1.01, 8.2], [8.23, 6.52, 1.78], [10.64, 4.17, 9.59], [2.63, 9.69, 1.86], [4.48, 0.29, 3.16], [4.53, 0.5, 7.64], [3.39, 8.94, 7.48]]}}, "density": {"method": "The volume that VASP's r²SCAN+rVV10 gave after the learned potential's quench.", "known_error": "It was 4% from the measured density (root mean square) in 45 oxide glasses and dense films.", "g_per_cm3": 8.74}, "thermal_conductivity": {"method": "Calculated by the harmonic theory of Allen and Feldman, in r²SCAN+rVV10 without spin, by our plane-wave PAW DFT code. That relaxed the cell's atoms again at its volume, to 0.003 eV/Å, and found its force constants by perturbation theory, at 500 eV and Γ. They were interpolated to 4×4×4 wavevectors, with the long-ranged forces of the Born charges. A mode's diffusivity sums its couplings to the others by the heat flux, and we gave that sum's delta function a Gaussian's standard deviation of 1.1 meV, which is four spacings of the lower half of the modes. The modes have Bose–Einstein statistics, and the structure is frozen at every temperature. Anharmonicity, the long free paths of sound waves, any electrons' heat and a film's interfaces are left out.", "known_error": "It usually reads low, and it failed its check on films. For about 55 bulk oxide glasses at room temperature, it gave a median 0.8 of the measured value, and 0.65 to 1.1 for eight in ten. About a quarter of those were measured as diffusivities, which we multiplied by our own heat capacities. For 19 oxide and nitride films the median was 0.8 too, but that range was 0.5 to 1.6, and it predicted the changes between one laboratory's films no better than assuming none. In–Zn and In–Ga–Zn oxides read 0.45 to 0.75, and no oxide of Hf or Zr could be checked. Other temperatures are nearly unchecked, and the cold values can be much lower still, as Si₃N₄'s was at 100 K.", "at_300_k_w_per_m_k": 0.85, "along_x_y_and_z_at_300_k_w_per_m_k": [0.845, 0.869, 0.836], "by_temperature_w_per_m_k": {"100 K": 0.417, "150 K": 0.574, "200 K": 0.696, "250 K": 0.785, "300 K": 0.85, "400 K": 0.933, "500 K": 0.979, "600 K": 1.01}}, "dielectric_response": {"method": "Perturbation theory in r²SCAN+rVV10 by our DFT code, on a shifted 2×2×2 mesh, with the ions' part from the harmonic modes at Γ. One soft mode can dominate that part in a cell.", "known_error": "These weren't themselves checked against measurements. In 356 oxide cells both constants were a median 2% above those of a method in VASP, whose static constant erred by about 25% against measured oxides. That one was 1.6 to 1.8 times too high for five of nine films with much La or Zr, and only 0.4 to 0.6 of the four highest measured constants, those of Nb₂O₅, SrTa₂O₆, LaLuO₃ and a bismuth borate.", "electronic_dielectric_constant": 4.47, "static_dielectric_constant": 19.3, "mean_born_charges_e": {"Hf": 5.11, "Nb": 5.9, "O": -2.53}}, "run_times": ["r²SCAN+rVV10 relaxation, perturbation theory with a field and Allen–Feldman sums in our DFT code (98 atoms): 776 s on 16 vCPUs (AMD EPYC)."]}